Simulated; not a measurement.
{"formula": "AgCl", "space_group": "Fm-3m", "property": "each d shell's own U and V, and the gap and moments with them", "method": {"name": "linear response for U and V, starting from the crystal as relaxed in r²SCAN", "program": "dft", "settings": {"element": "Ag"}, "run_in": "PBEsol+U+V", "as_run": ["Linear response in the DFT code, in PBEsol, gives this crystal no U. Ag has a full d shell, with every orbital at least 99% filled, and a full shell barely responds to a shift of its levels, so that a U from it would mean nothing."], "in_general": "U, the repulsion within a d shell, and V, that with the ligands' p shells, come from their occupations' response to shifted levels, self-consistently in PBEsol, on the ground state's structure and magnetic order. A U belongs to its functional and orbitals, here the 2+ ions'. Gaps missed measured ones by 0.7 eV on average. A 3d oxide's valence top can be falsely O p, as in LiCoO₂. The DFT code calculates the states, their responses and each U and V. Our own scripts take means, gaps and orbitals' shares from its outputs, and the middle of any V that it gives only as a range."}, "structure": {"cell": {"a": 5.545}, "sites": [["Ag", "4a", 0, 0, 0], ["Cl", "4b", 0.5, 0.5, 0.5]], "relaxed_in": "r²SCAN", "starting_structure": "a measured one from the Crystallography Open Database"}, "values": {"mean_U_by_linear_response_in_eV": null, "mean_V_to_the_ligands_by_linear_response_in_eV": null, "band_gap_by_PBEsol+U+V_in_eV": null, "largest_moment_of_an_atom_by_PBEsol+U+V_in_μB": null, "d_share_of_the_valence-band_top_by_PBEsol+U+V_in_%": null}, "notes_on_the_results": {"notes": ["Linear response in the DFT code, in PBEsol, gives this crystal no U. Ag has a full d shell, with every orbital at least 99% filled, and a full shell barely responds to a shift of its levels, so that a U from it would mean nothing."]}, "run_times": {"this_calculation": ["PBEsol+U+V ground state (2 atoms, 3×3×3 k-mesh): 2 s on 4 vCPUs (Intel Xeon)."]}}